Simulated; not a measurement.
{"formula": "C12H8CuIN2", "space_group": "P-1", "property": "refractive index and optical absorption", "method": {"name": "r²SCAN+rVV10 by independent particles, moved to HSE06's gap, without excitons, local fields, phonons or spin–orbit coupling", "program": "dft", "known_error": "In our tests on three crystals of molecules or rare-gas atoms the refractive index was 6 to 9% too high, partly because their relaxed cells are denser than the measured ones."}, "notes": ["The onsets rest on HSE06's gap, which is too narrow in such crystals, and leave out excitons, which lower a real edge and so take back much of that error, or reverse it. In our two tests, that gap lay 0.3 and 0.4 eV above the measured edge of absorption.", "Coordinates of k are in the reciprocal axes of the conventional cell.", "The remaining notes are on the crystal's structure and ground state.", "r²SCAN binds monovalent Cu in halides too weakly against divalent Cu and the metal, by 0.3 to 0.5 eV for each Cu atom in our tests against measurement. So it makes the real CuCl, CuBr and CuI unstable, and halides with less Cu too stable.", "r²SCAN+rVV10 puts Cu's and Ag's filled d levels too high, so such a compound's gap is typically 0.6 to 1.1 eV too narrow, and can close."], "caution": "Some of these results are doubtful; see the notes after them.", "values": {"refractive_index_at_long_wavelengths": 2.0, "electronic_permittivity": 4.01, "refractive_index_at_589_nm": 2.18, "refractive_index_at_589_nm_by_polarisation": {"at 32° from a": 1.84, "at 34° from c": 2.31, "at 49° from b": 2.35}, "birefringence_at_long_wavelengths": 0.458, "birefringence_at_589_nm": 0.513, "abbe_number": null, "onset_of_direct_absorption_at_1_per_μm_eV": 2.31, "onset_above_band_gap_eV": 0.3, "onset_of_direct_absorption_at_10_per_μm_eV": 2.89, "direct_absorption_at_589_nm_per_μm": 0.061, "efficiency_of_an_ideal_solar_cell_0.5_μm_thick_by_direct_absorption_percent": 15.0}, "structure": {"cell": {"a": 7.353, "b": 9.219, "c": 8.929, "alpha": 97.96, "beta": 101.93, "gamma": 110}, "sites": [["N", "2i", 0.076, 0.2375, 0.3018], ["N", "2i", 0.2729, 0.4486, 0.1549], ["H", "2i", 0.0343, 0.1631, 0.5026], ["H", "2i", 0.0719, 0.4238, 0.7101], ["H", "2i", 0.1978, 0.8451, 0.3098], ["H", "2i", 0.2797, 0.0725, 0.633], ["H", "2i", 0.3674, 0.6551, 0.8781], ["H", "2i", 0.3664, 0.0473, 0.1778], ["H", "2i", 0.4082, 0.128, 0.9263], ["H", "2i", 0.4907, 0.6614, 0.1649], ["Cu", "2i", 0.3456, 0.4273, 0.3839], ["C", "2i", -0.0043, 0.7904, 0.8564], ["C", "2i", 0.0304, 0.3066, 0.9021], ["C", "2i", 0.025, 0.8639, 0.6241], ["C", "2i", 0.1074, 0.3239, 0.0652], ["C", "2i", 0.1274, 0.4298, 0.8344], ["C", "2i", 0.1414, 0.8316, 0.1843], ["C", "2i", 0.1695, 0.9226, 0.9446], ["C", "2i", 0.2002, 0.9973, 0.7011], ["C", "2i", 0.2363, 0.9424, 0.1107], ["C", "2i", 0.2718, 0.0273, 0.8621], ["C", "2i", 0.2908, 0.5594, 0.9286], ["C", "2i", 0.3596, 0.5633, 0.0878], ["I", "2i", 0.3845, 0.6926, 0.5482]], "relaxed_in": "r²SCAN+rVV10", "starting_structure": "a measured one from the Crystallography Open Database"}, "ground_state": {"method": "r²SCAN+rVV10", "program": "dft", "energy_above_hull_meV_per_atom": 197, "magnetic_order": "none"}, "notes_on_the_results": {"notes": ["Every transition is moved up by 1.12 eV, which makes the least direct gap 2.05 eV, as in HSE06. The band gap in HSE06 is 2.00 eV, and without phonons nothing is absorbed between the two.", "The transition across r²SCAN+rVV10's least direct gap, at a point near k = (0.17, −0.48, 0.48), is forbidden or nearly so: its Kane energy 2|p|²/m is under 0.01 eV. The first transition at that point whose mean Kane energy is 1 eV or more lies 2.34 eV higher.", "Some polarisation reaches 1 per μm at 2.22 eV, and at 2.34 eV all of them do, a spread of 0.13 eV. The first polarisation lies at 28° from a and the last at 32° from b, 77° apart.", "Up to 9 eV, the mean ε₂, smoothed by 0.1 eV, has peaks of 1.6 at 3.0 eV, 7.6 at 5.0 eV, 2.9 at 6.0 eV and 3.0 at 8.3 eV.", "Light of 589 nm lies above the direct gap, so the index there is the real part of a complex one, which we haven't tested and which can change fast with the wavelength. The mean index rises by 0.1184 from 656 to 486 nm, for an Abbe number of 10.0, which doesn't count, since the crystal absorbs at or near those wavelengths.", "Sunlight (AM1.5G) offers 14.5 mA/cm² above the band gap of 2.00 eV, of which a film 500 nm thick on a mirror, with no reflection at its front, absorbs 9.6 by direct transitions. With only the radiative loss of a perfect absorber with that gap, a film's efficiency would be 15.0%. That is as uncertain as the absorption near the edge.", "The shift exceeds the gap that it corrects, so the strength of the absorption near the edge is uncertain. Local fields, which are strong in a molecule or a molecular ion, would lower the index most along its bonds, and can halve the birefringence. If p, d or f levels of I form a band edge, spin–orbit coupling mixes them, which can brighten a weak or forbidden transition, though not one that parity forbids, and can shrink the spread between polarisations.", "Spin–orbit coupling, which is left out, narrows the least direct gap by 0.06 eV, and may move the onsets by as much."]}, "run_times": {"this_property": ["HSE06 single point with band energies (48 atoms, 24 k-points, bands at 6 k-points): 40 s on 32 vCPUs (Intel Xeon).", "r²SCAN+rVV10 single point with independent-particle optics (48 atoms, 72 k-points, 36-point k-mesh for the optics, 227 bands, k·p interpolation between the k-points): 1.8 min on 16 vCPUs (Intel Xeon).", "r²SCAN+rVV10 single point with independent-particle optics (48 atoms, 72 k-points, 1 k-point for the optics, 59 empty bands): 62 s on 16 vCPUs (Intel Xeon).", "Together these used 67 vCPU-minutes."]}}